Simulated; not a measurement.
{"series": "Selective deposition: Ru(EtCp)(NC₄H₄) [(ethylcyclopentadienyl)(pyrrolyl)ruthenium], after each inhibitor, on two surfaces. The first is bare Ru(0001), and the second is amorphous SiO₂ with 4.1 OH per nm²", "what_changes": "the inhibitor", "about": "These values are gathered from the members' own records, and the series may have further members that aren't given here. A pair of members is compared in the methods that have both. The methods disagree on it if two put it in opposite orders, each by more than any stated margin, and it's otherwise too close to tell if one is within that margin. Signs are counted likewise. A percentage is null where the mean size is within the margin. Agreement between methods doesn't show that they're right.", "quantities": [{"quantity": "the inhibitor's binding energy on the first clean surface less that on the second, in eV, which is negative where the first binds it more strongly", "methods_and_checks": ["Plane-wave PAW DFT, on periodic slabs. Learned potentials quenched any glass and proposed the poses and paths, and r²SCAN+rVV10 refined the lowest, so it gives the structures, bond lengths and charges. The other functionals' energies are single points on those structures, with hybrids only where the slab has a gap. A lower pose or path may exist, and only a few sorts of first reaction were searched. This method's transition states missed our check against measurements: r²SCAN+rVV10 put 18 of 19, mostly of small molecules on silicon and metals, lower against the gas than experiments do, and was off by 0.38 eV on average (76% of their mean size, or 3.7 decades in a rate at 250 °C), and rev-vdW-DF2 by 0.30 eV (59%). A second check judged r²SCAN+rVV10's mean errors by pass marks that we fixed beforehand. Its measurements are mostly of small molecules, and its desorptions mostly of weakly bound ones, near 200 K. The 55 free-energy barriers to desorption from metals were 22% off, mostly too high, which passes, but is no better than guessing one value for all (rev-vdW-DF2 was 30% off, mostly too low, and misses). Without Au and Ag r²SCAN+rVV10's error is 32%, which would miss. The 31 on bare oxides and graphite were 18% off, which passes (rev-vdW-DF2 was 29% off, and misses). The 20 prefactors of desorption were 1.5 decades off, mostly too high, which only just passes, but is no better than guessing one value for all. The 16 free-energy barriers to a first reaction on metals were 26% off, mostly too low, which misses (rev-vdW-DF2 was 26% off, mostly too low, and misses). The 14 free-energy barriers to a layer's decomposition on metals were 51% off, mostly too high, which misses, and is no better than guessing one value for all (rev-vdW-DF2 was 50% off, and misses). The worst was four times too high, in a perfect layer that left its fragments no free site, and 3 more layers gave no value. The 10 chances that a precursor reacts at a collision were 4.2 decades off, too high in 8, which misses, and is no better than guessing one value for all (rev-vdW-DF2 was 4.0 decades off, too high in 8, and misses). About half of those references are our estimates from the dose that saturates a face, whereas the calculation is for its best site. The 12 chances that H₂ or CH₄ reacts at a collision with a metal were 1.6 decades off, too high in 12, which passes (rev-vdW-DF2 was 1.0 decades off, too high in 10, and passes). The 43 full layers' densities were 27% off, which misses. On metals the outcome was right for 42 of 43 molecules that react on heating, and 18 of 27 that leave whole, which misses. Another 5 of its slowest cases hadn't ended. No rate was checked for a precursor of Mo, Ru or Hf, on a native oxide, or for any precursor on a layer. These are calculated steps on ideal slabs, and no forecast of whether or where a film grows, even where the methods agree. A rule that we built on such steps called 22 of 50 published cases of selective deposition rightly (44%), where always saying “no selectivity” gets 25."], "members": [{"member": "AcOH [acetic acid]", "r²SCAN+rVV10": -0.01, "rev-vdW-DF2": 0.13, "optB88-vdW": 0.24}, {"member": "BuSH [butanethiol]", "r²SCAN+rVV10": -1.14, "rev-vdW-DF2": -0.87, "optB88-vdW": -0.57}, {"member": "SiMe₂(NMe₂)₂ [bis(dimethylamino)dimethylsilane]", "r²SCAN+rVV10": -0.78, "rev-vdW-DF2": -0.4, "optB88-vdW": -0.21}, {"member": "SiMe₃(NMe₂) [(dimethylamino)trimethylsilane]", "r²SCAN+rVV10": -0.37, "rev-vdW-DF2": -0.04, "optB88-vdW": 0.14}, {"member": "aniline", "r²SCAN+rVV10": -2.34, "rev-vdW-DF2": -2.0, "optB88-vdW": -1.44}]}]}